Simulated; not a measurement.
{"material": "amorphous Ta₈₀Y₁₄Al₆ oxide", "nominal_atomic_percent": {"Al": 1.82, "O": 69.7, "Ta": 24.24, "Y": 4.24}, "how_its_cells_were_made": "The learned potential PET-MAD-S 1.6 cooled 6 melts of about 99 atoms (starting temperature 4200 to 4500 K) at 93 to 99 K/ps, with its pressure corrected to DFT's, to 45% of their starting temperature, and then to 300 K in a few ps. VASP, in r²SCAN+rVV10 without spin, then relaxed each glass's atoms and volume at 0 K. Springs kept the hot anions from pairing. So fast a quench leaves more disorder than a real glass has, and the composition may really crystallise or unmix.", "cells": 6, "density": {"method": "The volume that VASP's r²SCAN+rVV10 gave after the learned potential's quench.", "known_error": "It was 4% from the measured density (root mean square) in 45 oxide glasses and dense films.", "g_per_cm3": 7.19}, "thermal_conductivity": {"method": "Calculated by the harmonic theory of Allen and Feldman, in r²SCAN+rVV10 without spin, by our plane-wave PAW DFT code. That relaxed each cell's atoms again at its volume, to 0.003 eV/Å, and found its force constants by perturbation theory, at 500 eV and Γ. They were interpolated to 4×4×4 wavevectors, with the long-ranged forces of the Born charges. A mode's diffusivity sums its couplings to the others by the heat flux, and we gave that sum's delta function a Gaussian's standard deviation of 1.1 to 1.2 meV, which is four spacings of the lower half of the modes. The modes have Bose–Einstein statistics, and the structure is frozen at every temperature. Anharmonicity, the long free paths of sound waves, any electrons' heat and a film's interfaces are left out.", "known_error": "It usually reads low, and it failed its check on films. For about 55 bulk oxide glasses at room temperature, it gave a median 0.8 of the measured value, and 0.65 to 1.1 for eight in ten. About a quarter of those were measured as diffusivities, which we multiplied by our own heat capacities. For 19 oxide and nitride films the median was 0.8 too, but that range was 0.5 to 1.6, and it predicted the changes between one laboratory's films no better than assuming none. In–Zn and In–Ga–Zn oxides read 0.45 to 0.75, and no oxide of Hf or Zr could be checked. Other temperatures are nearly unchecked, and the cold values can be much lower still, as Si₃N₄'s was at 100 K.", "numerical_tests": "In tests on three to fourteen oxide cells each, other k-points, a higher cutoff or HSE06 moved the value at 300 K by under 2%. Twice the atoms moved Al₂O₃'s by 2%, and SiO₂'s by −1 ± 8%. VASP's force constants, with our own sum, agreed within 3% in two cells.", "at_300_k_w_per_m_k": 0.685, "its_standard_error_over_the_cells": 0.02, "by_cell_at_300_k_w_per_m_k": {"1": 0.655, "2": 0.756, "3": 0.673, "4": 0.673, "5": 0.643, "6": 0.708}, "thermal_diffusivity_at_300_k_mm2_per_s": 0.306, "by_temperature_w_per_m_k": {"100 K": 0.355, "150 K": 0.479, "200 K": 0.569, "250 K": 0.635, "300 K": 0.685, "400 K": 0.75, "500 K": 0.788, "600 K": 0.812}}, "minimum_thermal_conductivity": {"method": "Cahill and Pohl's formula, for comparison, with the speeds of sound from Voigt's averages of VASP's r²SCAN+rVV10 elastic constants. For those a learned potential proposed how the ions follow a strain.", "known_error": "For about 75 oxides and nitrides, the value at 300 K was a median 1.0 times the measured one, and 0.7 to 1.6 for eight in ten. Such cells' Young's moduli average about a fifth under the measured ones, so the speeds are probably a tenth low.", "longitudinal_and_transverse_speeds_km_per_s": [4.09, 2.22], "at_300_k_w_per_m_k": 0.77, "at_high_temperature_w_per_m_k": 0.83}, "thermodynamics": {"method": "Our harmonic sums over the same r²SCAN+rVV10 modes of our DFT code, at constant volume.", "known_error": "They weren't checked against measurements. They leave out anharmonicity, expansion, the glass transition and the configurational entropy.", "heat_capacity_j_per_g_k": {"100 K": 0.135, "150 K": 0.197, "200 K": 0.246, "250 K": 0.283, "300 K": 0.311, "400 K": 0.348, "500 K": 0.37, "600 K": 0.384}, "vibrational_entropy_at_300_k_j_per_k_and_mole_of_atoms": 20.2, "zero_point_energy_mev_per_atom": 71.7}, "vibrations": {"method": "Our sums over the same harmonic r²SCAN+rVV10 modes and Allen–Feldman diffusivities of our DFT code, with the cells pooled. A participation ratio is 1 where all atoms share a mode's energy equally.", "known_error": "They weren't checked against measurements. In four cells of various glasses, VASP's wavenumbers agreed within about 5 cm⁻¹ (root mean square). So small a cell describes the lowest band poorly, and overstates a localised mode's participation ratio.", "columns": ["per cent of the modes", "their mean diffusivity in mm²/s", "per cent of the conductivity at 300 K", "their mean participation ratio at Γ", "per cent of the infrared intensity at Γ, by the Born charges of every cell"], "by_wavenumber_per_cm": {"0 to 100": [10.9, 0.487, 23.2, 0.25, 0.9], "100 to 200": [17.8, 0.334, 25.2, 0.34, 4.8], "200 to 300": [16.3, 0.282, 18.0, 0.38, 12.9], "300 to 400": [14.0, 0.278, 13.7, 0.34, 14.2], "400 to 500": [11.6, 0.21, 7.5, 0.27, 11.8], "500 to 600": [7.6, 0.178, 3.5, 0.17, 15.6], "600 to 700": [7.9, 0.233, 3.9, 0.19, 19.9], "700 to 800": [5.1, 0.298, 2.5, 0.19, 11.9], "800 to 900": [4.4, 0.303, 1.7, 0.2, 4.6], "900 to 1000": [4.0, 0.174, 0.7, 0.13, 3.3], "1000 to 1100": [0.4, 0.07, 0.0, 0.09, 0.2]}}, "dielectric_response": {"method": "Perturbation theory in r²SCAN+rVV10 by our DFT code, on a shifted 2×2×2 mesh, with the ions' part from the harmonic modes at Γ. One soft mode can dominate that part in a cell, so these are medians over every cell.", "known_error": "These weren't themselves checked against measurements. In 356 oxide cells both constants were a median 2% above those of a method in VASP, whose static constant erred by about 25% against measured oxides. That one was 1.6 to 1.8 times too high for five of nine films with much La or Zr, and only 0.4 to 0.6 of the four highest measured constants, those of Nb₂O₅, SrTa₂O₆, LaLuO₃ and a bismuth borate.", "electronic_dielectric_constant": 4.11, "static_dielectric_constant": 17.7, "mean_born_charges_e": {"Al": 3.2, "O": -2.4, "Ta": 5.94, "Y": 4.2}}, "run_times": ["r²SCAN+rVV10 relaxation, perturbation theory with a field and Allen–Feldman sums in our DFT code, 6 runs (99 atoms): 429 to 700 s each on 16 vCPUs (AMD EPYC)."]}